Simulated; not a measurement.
{"formula": "Mg4HgS5", "space_group": "R3m", "property": "dielectric response", "method": {"name": "r²SCAN perturbation theory, at 0 K", "program": "dft", "known_error": "In our tests against measurements, in r²SCAN, electronic permittivities of main-group and closed-shell compounds were typically 4% too high (65 crystals), and static ones under 20 were 4% off (85, mostly measured at room temperature)."}, "notes": ["The indices and the reflectance, at normal incidence, hold well below the gap and above the vibrations, and the polarisability is by Clausius and Mossotti's relation. A single permittivity is a mean over directions, and the single index and the reflectance follow from the mean electronic permittivity. The principal indices are listed lowest first, and the birefringence is their spread.", "Tensors have x along a and y in the plane of a and b, and a Born tensor is that of the atom at its site's listed position, with a row for each direction of the field. An element's sites are numbered in the structure's order.", "The listed frequencies are harmonic, at Γ and transverse, with each degenerate set given once. Stability away from Γ wasn't calculated.", "The static permittivity is for a cell that keeps its shape, so it leaves out any part from a piezoelectric strain.", "The values leave out spin–orbit coupling.", "The remaining notes are on the crystal's structure and ground state.", "The gap in r²SCAN is typically 20 to 30% too narrow, by our tests."], "values": {"static_permittivity": 8.22, "electronic_permittivity": 4.47, "ionic_permittivity": 3.76, "refractive_index": 2.11, "principal_refractive_indices": [2.068, 2.136, 2.136], "birefringence": 0.069, "reflectance_below_the_gap": 0.128, "electronic_polarisability_Å3_per_formula_unit": 29.9, "static_permittivity_tensor": [[8.7, 0, 0], [0, 8.7, 0], [0, 0, 7.28]], "electronic_permittivity_tensor": [[4.56, 0, 0], [0, 4.56, 0], [0, 0, 4.28]], "born_charges_e": [{"site": "Mg1", "mean": 1.92, "tensor": [[1.82, 0, 0], [0, 1.82, 0], [0, 0, 2.12]]}, {"site": "Mg2", "mean": 1.9, "tensor": [[1.91, 0, 0], [0, 1.91, 0], [0, 0, 1.87]]}, {"site": "Mg3", "mean": 1.98, "tensor": [[1.9, 0, 0], [0, 1.9, 0], [0, 0, 2.14]]}, {"site": "Mg4", "mean": 1.98, "tensor": [[1.91, 0, 0], [0, 1.91, 0], [0, 0, 2.13]]}, {"site": "Hg", "mean": 2.33, "tensor": [[2.63, 0, 0], [0, 2.63, 0], [0, 0, 1.74]]}, {"site": "S1", "mean": -1.99, "tensor": [[-1.92, 0, 0], [0, -1.92, 0], [0, 0, -2.12]]}, {"site": "S2", "mean": -1.99, "tensor": [[-1.93, 0, 0], [0, -1.93, 0], [0, 0, -2.12]]}, {"site": "S3", "mean": -1.85, "tensor": [[-1.87, 0, 0], [0, -1.87, 0], [0, 0, -1.82]]}, {"site": "S4", "mean": -1.99, "tensor": [[-1.91, 0, 0], [0, -1.91, 0], [0, 0, -2.14]]}, {"site": "S5", "mean": -2.29, "tensor": [[-2.54, 0, 0], [0, -2.54, 0], [0, 0, -1.8]]}], "infrared_active_frequencies_cm-1": [27, 52, 68, 85, 90, 141, 194, 205, 253, 278, 324, 326, 328, 336, 339, 358, 388, 406], "permittivity_that_each_adds": [0.56, 0.0, 0.06, 0.0, 0.05, 0.0, 0.07, 0.82, 0.0, 0.24, 0.01, 0.19, 0.75, 0.59, 0.37, 0.01, 0.03, 0.0], "other_optical_frequencies_cm-1": [], "highest_polar_longitudinal_frequency_cm-1": 422}, "structure": {"cell": {"a": 4.044, "c": 49.432}, "sites": [["Mg", "3a", 0, 0, 0], ["Mg", "3a", 0, 0, 0.1969], ["Mg", "3a", 0, 0, 0.3988], ["Mg", "3a", 0, 0, 0.7978], ["Hg", "3a", 0, 0, 0.597], ["S", "3a", 0, 0, 0.1472], ["S", "3a", 0, 0, 0.3492], ["S", "3a", 0, 0, 0.5454], ["S", "3a", 0, 0, 0.7482], ["S", "3a", 0, 0, 0.9505]], "relaxed_in": "r²SCAN", "starting_structure": "a calculated one from the Alexandria database"}, "ground_state": {"method": "r²SCAN", "program": "dft", "energy_above_hull_meV_per_atom": 38, "magnetic_order": "none"}, "notes_on_the_results": {"notes": ["Of the 3.76 that the ions add to the mean permittivity, 0.82 comes from the vibration at 205 cm⁻¹ (kinetic energy 90% S), 0.75 from that at 328 cm⁻¹ (56% Mg and 44% S) and 0.59 from that at 336 cm⁻¹ (55% Mg and 45% S). The lowest vibration that adds 0.1 or more is at 27 cm⁻¹ (46% Hg, 32% S and 22% Mg), and adds 0.56. The polar vibrations' mean frequency, weighted by what each adds and taken over inverse squares, is 68 cm⁻¹.", "The lowest optical vibration's kinetic energy is 46% Hg, 32% S and 22% Mg, and the highest one's 58% Mg and 42% S."]}, "run_times": {"this_property": ["r²SCAN DFPT Γ-point phonons, permittivity and Born charges with their ground state (10 atoms, 100 k-points, further k-points of its own for the field's response): 55 s on 16 vCPUs (AMD EPYC)."]}}